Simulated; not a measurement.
{"property": "core-level binding energies and their shifts (XPS)", "surface": "β-Si₃N₄(0001) with 6.0 NH₂ and 6.0 NH per nm²", "species": "SiH(NMe2)3 (tris(dimethylamino)silane), adsorbed whole. No atom of it is within bonding distance of the surface. It accepts 3 hydrogen bonds.", "structure_from": "r²SCAN+rVV10 in our DFT code relaxed it, after a search with a learned potential. It's the lowest structure found in which the adsorbate stays whole, and its reactions, which may lead lower, weren't searched for. In that functional it lies at -0.71 eV from the clean slab and the free adsorbate.", "series": ["Core levels after adsorption of the dimethylaminosilanes on β-Si₃N₄(0001) with 6.0 NH₂ and 6.0 NH per nm², changing the number of amino groups", "Core levels after adsorption of SiH(NMe2)3 on NHx-ended nitrides, changing the nitride", "Core levels after adsorption of SiH(NMe2)3 on the metals, nitrides and oxides that meet in selective deposition, changing the surface", "Core levels after adsorption of SiH(NMe2)3 on β-Si₃N₄(0001), changing how the surface is ended"], "slab": "The slab was cut from the bulk crystal, with five atomic planes. Its lowest layers are held at the bulk's places, and their cut bonds are capped with H. Its top was annealed with the learned potential PET-MAD-S 1.6, and r²SCAN+rVV10 then chose among several forms. Here its cell has 46 Si, 72 N, 64 H and 6 C in all, on 1.50 nm², which makes 0.67 of the added species per nm². The crystal's own narrow channels run straight through the slab, to its held back.", "definition": "A binding energy is the energy that takes one electron out of that atom's core shell, with the other electrons relaxed and the nuclei held, as in the main line of an X-ray photoelectron spectrum (XPS). It counts from the clean face's vacuum level, with the substrate's own lines held where they are on the clean face, as spectra are aligned in practice. A measured spectrum counts from the sample's Fermi level, and so lies several eV lower, so it's the distances between the lines here, the substrate's included, that compare with one. A shift is this line less the other, so that a positive one is a higher binding energy. Its initial-state part is the change in the depth of the shell's Kohn–Sham level without a hole, and its final-state part is the rest, which is negative where the hole is better screened. Satellites, multiplets and vibrations are left out.", "method": "Plane-wave PAW DFT in VASP 6.6.1, in r²SCAN, HSE06 and PBEsol, all on that one structure, with a cutoff of 450 eV, real-space projectors, Gaussian smearing of 0.05 eV, the Γ point, and the Coulomb kernel cut off across the vacuum. The PAW files are Si_GW, N_GW, H and C. Each energy is the difference of two self-consistent total energies, with and without the hole (ΔSCF). The hole is spherical and has no spin, and the rest of the core is frozen. The runs have no spin. The electron leaves the slab. Our own classical correction turns the thin slab, with a hole in every cell, into a thick solid with one hole. It treats the hole as a charge in a layered dielectric (after Komsa and Pasquarello, Phys. Rev. Lett. 110, 095505, 2013), whose permittivity is the slab's own answer to a field in r²SCAN. With a hole the bands' fillings are held, with few or no empty bands, so VASP's warnings of too few bands and of their order are expected. The energy is minimised until a step gains under 3 meV, or for at most 16 steps (twice, if those still gain over 30), in PBEsol from the ground state's orbitals, and then in each other functional from the last one's. That aims at the state which grows out of the ground state, though where the hole pulls an empty level down, electrons can drift into it. Charges are Bader's, from critic2, and count the hole's own. They're only a rough guide to a shift, since a hole makes its atom's basin swell, and the border between two atoms of one element moves easily. So a species' gain of Bader electrons overstates what the hole draws from the slab, most of all where its atom is bonded to the surface. A bond here is a distance within about 0.4 Å of the sum of two covalent radii.", "scale": "The calculation gives only differences, so each functional is made to match one measured line of each element, which no shift depends on: Si 2p3/2 at 107.1 eV in SiH4 gas (our estimate from the 107.3 eV that Ozaki et al., 2016 give for Si 2p, which we take for the doublet's centre); N 1s at 405.52 eV in NH3 gas (as given by Jana and Herbert, 2023); C 1s at 290.84 eV in CH4 gas (as given by Wang and Chong, 2025).", "known_errors": "Our lab check was on OH, water and small molecules on oxides, half of them on TiO₂. r²SCAN missed 14 measured shifts between two lines of one element in one sample by 0.30 eV on average, or 11% of their mean size (HSE06 by 0.31 eV and PBEsol by 0.29 eV), and by 1.1 at most, and had the right sign in 14 of the 14 of 0.2 eV or more. It missed 4 distances between lines of unlike elements by 0.34 eV on average, or 0.16% (HSE06 by 0.26 eV and PBEsol by 0.53 eV), and by 0.5 at most. That met our own marks. It had no case like this one, with such a species on this sort of substrate, so these values' errors may be larger. On the molecules by which we chose the PAW files, r²SCAN's shifts differed on average from those of all-electron PySCF, whose whole core relaxes, by 0.18 eV for Si (7%; 6 molecules; 0.11 eV in the final-state part alone), 0.04 eV for N (1%; 8 molecules; 0.02 eV in the final-state part alone) and 0.05 eV for C (1%; 10 molecules; 0.03 eV in the final-state part alone). In tests on a few insulators and semiconductors, a line moved by 0.03 eV on average and 0.16 at most with the holes twice as far apart, at the same coverage (21 holes, in PBEsol); by 0.03 eV on average and 0.10 at most with a thicker slab (9 holes, in PBEsol); by 0.01 eV on average and 0.08 at most with a finer k-mesh (15 holes, in PBEsol); by 0.03 eV on average and 0.13 at most with a cutoff of 600 eV and exact projectors (9 holes, in r²SCAN). Between our thin slabs of one compound, the distance of the substrate's own lines from each other varies by up to about 0.4 eV (0.7 in SrTiO₃). No shift of a surface species from a free molecule was checked against measurements, and such a one also has the error of the face's vacuum level. The lines are for this coverage, and include the field of the species in the other cells. In three PBEsol tests outside metals, a quarter of the coverage moved a line by 0.14 to 0.37 eV, or 14 to 27% of the species' change to the vacuum level. A line also depends on its structure: bonds 0.02 Å shorter moved one molecule's Hf 4f by 0.22 eV.", "substrate": {"about": "Its own lines are of a hole on one atom near the clean slab's middle, which is only 4 Å under its outermost atoms, moved by their initial-state shifts to the mean of that element's atoms there.", "binding_energy_eV": {"Si 2p3/2": {"r²SCAN": 104.67, "HSE06": 104.68, "PBEsol": 104.55}, "N 1s": {"r²SCAN": 400.42, "HSE06": 400.44, "PBEsol": 400.55}}, "standard_deviation_of_those_atoms'_levels_in_r²SCAN_eV": {"Si": 0.05, "N": 0.1}, "electronic_permittivity_in_the_slab's_middle_in_r²SCAN": 4.1, "change_of_the_vacuum_level_from_the_clean_face's_in_r²SCAN_eV": -0.07}, "lines": [{"line": "Si 2p3/2", "atom": "Si1", "which_is": "Si in SiH(NMe2)3 (which has no bond to the surface), bonded to H and 3 N", "atoms_like_it_with_itself": 1, "bond_lengths_ang": {"H": [1.5], "N": [1.72, 1.72, 1.72]}, "height_over_the_clean_face's_outermost_heavy_atom_ang": 3.5, "binding_energy_eV": {"r²SCAN": 105.73, "HSE06": 105.76, "PBEsol": 105.63}, "shifts": [{"from": "the substrate's own line", "eV": {"r²SCAN": 1.06, "HSE06": 1.09, "PBEsol": 1.08}, "initial-state_part_in_r²SCAN_eV": 0.46, "final-state_part_in_r²SCAN_eV": 0.6}, {"from": "free SiH(NMe2)3's Si bonded to H and 3 N", "eV": {"r²SCAN": -0.43, "HSE06": -0.44, "PBEsol": -0.46}, "initial-state_part_in_r²SCAN_eV": 0.32, "final-state_part_in_r²SCAN_eV": -0.75}], "in_r²SCAN": {"bader_charge_without_and_with_the_hole_e": [2.98, 2.72], "species'_gain_of_bader_electrons_with_the_hole": 0.06, "correction_for_the_hole's_images_already_included_eV": 2.61}}, {"line": "N 1s", "atom": "N2", "which_is": "N in SiH(NMe2)3 (which has no bond to the surface), bonded to 2 C and Si", "atoms_like_it_with_itself": 3, "bond_lengths_ang": {"C": [1.45, 1.45], "Si": [1.72]}, "hydrogen_bonds": ["accepted from N, 2.27 Å from the H"], "height_over_the_clean_face's_outermost_heavy_atom_ang": 3.0, "binding_energy_eV": {"r²SCAN": 403.19, "HSE06": 403.21, "PBEsol": 403.31}, "shifts": [{"from": "the substrate's own line", "eV": {"r²SCAN": 2.77, "HSE06": 2.78, "PBEsol": 2.76}, "initial-state_part_in_r²SCAN_eV": 1.92, "final-state_part_in_r²SCAN_eV": 0.85}, {"from": "free SiH(NMe2)3's N bonded to 2 C and Si", "eV": {"r²SCAN": -0.56, "HSE06": -0.58, "PBEsol": -0.6}, "initial-state_part_in_r²SCAN_eV": 0.28, "final-state_part_in_r²SCAN_eV": -0.84}], "in_r²SCAN": {"bader_charge_without_and_with_the_hole_e": [-1.56, -1.33], "species'_gain_of_bader_electrons_with_the_hole": 0.07, "correction_for_the_hole's_images_already_included_eV": 2.57}}, {"line": "C 1s", "atom": "C3", "which_is": "C in SiH(NMe2)3 (which has no bond to the surface), bonded to 3 H and N", "atoms_like_it_with_itself": 6, "bond_lengths_ang": {"H": [1.09, 1.1, 1.1], "N": [1.45]}, "height_over_the_clean_face's_outermost_heavy_atom_ang": 2.4, "binding_energy_eV": {"r²SCAN": 290.12, "HSE06": 290.14, "PBEsol": 290.05}, "shifts": [{"from": "free SiH(NMe2)3's C bonded to 3 H and N", "eV": {"r²SCAN": -1.01, "HSE06": -1.0, "PBEsol": -1.06}, "initial-state_part_in_r²SCAN_eV": -0.03, "final-state_part_in_r²SCAN_eV": -0.98}], "in_r²SCAN": {"bader_charge_without_and_with_the_hole_e": [0.44, -0.77], "species'_gain_of_bader_electrons_with_the_hole": 0.07, "range_of_the_like_atoms'_initial-state_shifts_from_this_one_eV": [-0.01, 0.25], "correction_for_the_hole's_images_already_included_eV": 2.5}}], "agreement_of_the_functionals": {"shifts_whose_sign_they_agree_on": 5, "shifts_whose_sign_they_disagree_on": 0, "their_mean_span": "0.03 eV, or 3% of the shifts' mean size"}, "clean_face's_top_atoms'_binding_energies_in_r²SCAN_eV": ["N bonded to 2 H and Si, 0.0 Å deep: 402.16", "Si bonded to 4 N, 1.4 Å deep: 104.83", "N bonded to H and 2 Si, 1.5 Å deep: 400.95", "N bonded to 3 Si, 1.2 Å deep: 400.59", "Si bonded to 4 N, 2.9 Å deep: 104.71", "N bonded to 3 Si, 2.9 Å deep: 400.64"], "structure": {"about": "In Å, with z along the outward normal. The atoms with lines are numbered, and the rest of the species and the slab's nearest atoms follow.", "cell_ang": [[13.158, 0.0, 0.0], [-6.579, 11.395, 0.0], [0.0, 0.0, 24.0]], "atoms": ["Si1 0.00 0.00 0.00", "N2 0.97 1.32 -0.53", "C3 2.01 -1.66 -1.06", "H 0.00 -0.01 1.50", "C 0.15 -2.70 0.07", "N 0.65 -1.49 -0.56", "H 0.05 -3.51 -0.67", "H -0.83 -2.54 0.52", "H 0.83 -3.06 0.86", "H 2.34 -0.77 -1.58", "H 2.04 -2.49 -1.78", "H 2.72 -1.89 -0.25", "C 2.26 1.50 0.12", "C 0.45 2.57 -1.05", "H 2.59 0.56 0.59", "H 2.21 2.26 0.91", "H 3.02 1.80 -0.61", "H 0.28 3.31 -0.25", "H -0.48 2.41 -1.58", "H 1.16 3.01 -1.76", "C -2.45 -0.88 -1.08", "N -1.62 0.19 -0.55", "C -2.42 1.21 0.11", "H -1.84 -1.61 -1.62", "H -3.18 -0.48 -1.79", "H -3.00 -1.41 -0.29", "H -3.07 0.78 0.88", "H -1.78 1.96 0.58", "H -3.06 1.72 -0.62", "H -1.62 1.00 -2.66", "H -0.01 -1.88 -2.66", "H 1.68 0.94 -2.66", "H -3.43 -2.44 -3.40", "H 3.87 -1.73 -3.40", "H -0.40 4.24 -3.40", "H -2.67 -0.67 -4.33", "H 1.95 -1.96 -4.32", "H 0.76 2.69 -4.32", "N -0.07 -2.41 -3.53", "N -2.05 1.31 -3.52", "N 2.16 1.16 -3.52", "H -0.38 -3.36 -3.39", "H -2.72 2.06 -3.38", "H 3.14 1.37 -3.38", "N -4.41 -2.65 -3.51", "N 4.54 -2.47 -3.51", "N -0.09 5.19 -3.51", "H -4.82 -2.99 -2.65", "H 5.04 -2.65 -2.65", "H -0.18 5.72 -2.65", "N -2.33 -1.36 -5.00", "N 2.39 -1.32 -5.00", "N -0.01 2.75 -5.00"]}, "run_times": ["the ground state of a slab in VASP, in PBEsol and then r²SCAN and then HSE06, with its answer to a field (188 atoms): 1,782 s on 16 vCPUs (AMD EPYC).", "a core hole of a slab in VASP, in PBEsol and then r²SCAN and then HSE06, 3 runs (188 atoms): 937 to 1,440 s each on 16 vCPUs (AMD EPYC, Intel Xeon)."]}